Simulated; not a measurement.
{"formula": "Li3EuMnN3", "space_group": "R-3", "property": "Mössbauer parameters", "of": {"nucleus": "151Eu"}, "method": {"name": "r²SCAN", "program": "dft", "known_error": "In our tests its isomer shifts missed 26 measured ones by 1.3 mm/s on average, of a range of 14."}, "notes": ["The parameters are for atoms at rest. Velocities are for the γ ray of 21.54 keV. The coupling is eQVzz, for the ground level's tabulated quadrupole moment Q of +903 mb (Stone, IAEA, INDC(NDS)-0833, 2021).", "The isomer shift is against EuF₃, from the density at the nucleus by a straight line that is fitted to the measured shifts of 26 sites. It spreads the shifts of Eu(II) about half as widely again as they are measured. For Eu(III) it has held only in oxides and a fluoride. Beside Cl and Br, r²SCAN left that ion partly divalent, and its shift 4 mm/s too low. We haven't compared this nucleus's calculated couplings with measured ones.", "Spin–orbit coupling is left out, which can move the gradients at and beside Eu. In our tests it moved some heavy elements' by next to nothing, and Bi's in Bi₂Se₃ by over half.", "The gradients are those of the magnetic state, whose order, uneven filling of the orbitals or slight distortion can give a site a gradient or an asymmetry that the structure's symmetry forbids.", "A range runs over a site's atoms, which the magnetic state makes differ.", "The remaining notes are on the crystal's structure and ground state.", "r²SCAN can make the volume of a compound of divalent Eu 5% too small.", "A non-collinear magnetic order, of which none was calculated, may be lower.", "r²SCAN puts europium's filled 4f states too high, so the real gap may be much wider than r²SCAN's.", "r²SCAN can choose the wrong magnetic order, or give one to a crystal that really has none."], "caution": "The crystal's structure or ground state is in some doubt; see the notes after the results.", "values": {"sites": {"Eu": {"isomer_shift_mm_per_s": {"from": -7.4, "to": -6.9}, "quadrupole_coupling_mm_per_s": {"from": -11.5, "to": -10.55}, "Vzz_1e21_V_per_m2": {"from": -9.15, "to": -8.4}, "asymmetry": 0, "Vzz_axis": "along c"}}}, "structure": {"cell": {"a": 5.762, "c": 18.718}, "sites": [["Li", "18f", 0.0261, 0.3924, 0.3693], ["Eu", "6c", 0, 0, 0.1611], ["Mn", "6c", 0, 0, 0.4356], ["N", "18f", 0.0058, 0.3012, 0.5883]], "relaxed_in": "r²SCAN", "starting_structure": "a calculated one from the Open Quantum Materials Database"}, "ground_state": {"method": "r²SCAN", "program": "dft", "energy_above_hull_meV_per_atom": 0, "magnetic_order": "ferrimagnetic"}, "notes_on_the_results": {"notes": ["No hyperfine field is given, since in our tests at Eu and Gd its contact part was 3 to 8 times the whole measured field.", "The remaining notes are on the crystal's structure and ground state.", "In its magnetic order, a distortion shifts atoms by up to 0.03 Å, which is averaged out in the structure that is given."]}, "run_times": {"this_property": ["r²SCAN single point with electric field gradients (16 atoms, 242 k-points, spin-polarised): 39 s on 16 vCPUs (Intel Xeon)."]}}